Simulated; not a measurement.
{"step": "Al(CH3CH(CH2)CH3)(Me-amd)* → Al(Me-amd)* + CH3CH(CH2)CH3*", "abbreviations": {"CH3CH(CH2)CH3": "isobutyl, C4H9", "Me-amd": "N,N'-dimethylacetamidinate, C4H9N2"}, "face": "Ni₂Al₃(10-11)", "about": "Part of a network of reactions for the thermal atomic layer deposition of Ni2Al3 on itself. The slab was cut from the crystal at rev-vdW-DF2's lattice (a = 4.023, c = 4.895 Å), and is 8.5 Å thick, with its lowest 56% of atoms held and Al outermost. In rev-vdW-DF2 it had the lowest surface energy of 27 endings of 9 low-index faces that aren't polar, each in its smallest cell, at chemical potentials midway between those of the film's equilibria with its two neighbouring solids. In rev-vdW-DF2's tests of this slab with Cl, CO and an adatom, a finer k-mesh than the energies' moved an energy of adsorption by up to 0.01 eV (0.9%), a wider cell (where the site was the same) by 0.01 eV (0.9%), and more held layers by 0.04 eV (2.9%), where the percentages are of those energies' mean size.", "method": "Plane-wave PAW DFT in our DFT code. rev-vdW-DF2 made the structures and vibrations, from starts that learned potentials proposed, and r²SCAN+rVV10, optB88-vdW and RPBE are single points on those structures. optB88-vdW is close kin to rev-vdW-DF2, so their agreement shows little, and RPBE has no dispersion, so it binds large fragments too weakly. A star marks what is adsorbed. Each fragment is alone in its cell on a clean face, where a film that grows is crowded and rough. Energies are electronic, with no zero-point energy unless they say so. The slab is Al96Ni48, with its lowest 80 atoms held, in a cell of 1.93 nm² by 30 Å, with a dipole correction. Its k-mesh is 2×2 shifted for structures and 3×3 for energies, which are extrapolated from a Gaussian smearing of 0.2 eV. Each energy had a search for lower electronic states. rev-vdW-DF2's also tested for a magnet, and the other methods have spin only where it found one. Wavenumbers are with the slab held still, so by the reduced mass the stretch of a bond to one of its atoms is too low, by up to about half where that atom is much the lighter. Reactants and products are each at their lowest found, and apart, from runs that aren't among those timed here. Atoms count as bonded within 1.22 times the sum of their covalent radii plus 0.1 Å, and hollows of different stacking aren't told apart.", "search": "The learned potential PET-MAD began 18 scans and 40 guesses with the bonds half made, and refined the lowest, which it also tried at 24 other places. Another learned potential climbed from 32 copies of the lowest tops. DFT tried 4 of the lowest paths, and a lower one may exist. Moves between sites and conformers are taken to be faster than the step. One calculator jumped between all these structures, which is the likely cause of any warning on its trajectory's energy.", "known_errors": ["Against 15 barriers of small molecules on Ru, Rh, Ir and NiAl, derived from measurements (three are those of functionals that match molecular beams, one of them RPBE), the mean absolute error was 0.41 eV (46% of the mean size) in rev-vdW-DF2, 0.50 (55%) in r²SCAN+rVV10, 0.35 (39%) in optB88-vdW and 0.16 (18%) in RPBE. On average rev-vdW-DF2 put the 7 from the gas 0.56 eV (77%) too low, the 5 splittings on the surface 0.29 eV (31%) too low and the 3 recombinations 0.28 eV (22%) too high. In rev-vdW-DF2, 29 differences between them of over 0.2 eV (0.87 on average) were 58% off, and 86% had the right sign. So rev-vdW-DF2 missed our pass mark (0.2 eV and 25%, with differences under 50% off and 85% right in sign). RPBE met it. Trends between faces are barely tested. No measured case had a halogen, a precursor or a large ligand, or was on Mo or a silicide.", "In all 26 whole reactions that were checked against tabulated enthalpies (of metal halides, carbonyls and RuO₄), all four methods put the way from the gaseous precursor to the film too far uphill, by a mean 1.6 to 1.9 eV a molecule (47% to 57% of the mean size). Their spread doesn't show this error, and how it's shared among the steps is unknown.", "A random 162 steps were searched again on PET-MAD alone, about three times as hard and from another seed. In rev-vdW-DF2 its top was over 0.1 eV lower (about 14% of a typical barrier) in 24, and that much higher in 11. Only 10 of the lower ones were converged saddles that lead to the products, and those were at most 0.5 eV lower.", "As a test of the program alone, VASP made r²SCAN+rVV10 single points on the same structures for 1099 steps of smaller fragments without spin. Its barriers differed from our DFT code's by a mean 0.004 eV (0.6% of their mean size), and by at most 0.03."], "outcome": "The top is a saddle that was converged on DFT's forces, with a negative curvature along its mode. DFT relaxations from its two sides gave the structures before and after it. Those could stop at 0.05 eV/Å, so either may be a shelf and no true minimum.", "top_above_the_reactants_eV": {"r²SCAN+rVV10": 1.8, "optB88-vdW": 1.73, "RPBE": 1.66}, "reaction_energy_eV": {"rev-vdW-DF2": 0.22, "r²SCAN+rVV10": 0.26, "optB88-vdW": 0.28, "RPBE": 0.42, "range": "0.20 eV, 68% of their mean size (0.06 eV without RPBE)", "signs": "agree"}, "rates": {"about": "By transition-state theory, at kT/h over the highest in free energy of the top and the two sides, with no tunnelling, diffusion or count of equivalent paths. Where two fragments meet, a constant is per site, and is to be multiplied by both coverages. The adsorbate's atoms vibrate harmonically on a rigid slab, with imaginary modes and those under 50 cm⁻¹ raised to that, which understates the entropy of what is loosely bound.", "°C": [200, 300, 400], "forward": {"rev-vdW-DF2_zero_point_change_to_the_top_eV": -0.06, "rev-vdW-DF2_prefactor_over_the_top_at_300_°C_per_s": "9.6e+12", "log10_rate_constant_per_s": {"rev-vdW-DF2": [-3.9, -0.9, 1.2], "r²SCAN+rVV10": [-5.6, -2.3, 0.0], "optB88-vdW": [-4.9, -1.7, 0.5], "RPBE": [-4.1, -1.1, 1.1], "range": [1.7, 1.4, 1.2], "range_without_RPBE": [1.7, 1.4, 1.2]}}, "backward": {"rev-vdW-DF2_zero_point_change_to_the_top_eV": -0.01, "rev-vdW-DF2_prefactor_over_the_top_at_300_°C_per_s": "8.9e+12", "log10_rate_constant_per_s": {"rev-vdW-DF2": [-2.1, 0.6, 2.5], "r²SCAN+rVV10": [-3.4, -0.5, 1.5], "optB88-vdW": [-2.5, 0.3, 2.2], "RPBE": [-0.2, 2.2, 3.8], "range": [3.2, 2.7, 2.3], "range_without_RPBE": [1.3, 1.1, 1.0]}}}, "in_rev-vdW-DF2": {"apart": {"Al(CH3CH(CH2)CH3)(Me-amd)*": "Al to 3 Al; N to 1 Al (×2); C to 1 Al", "Al(Me-amd)*": "Al to 4 Al; N to 1 Al; C to 1 Al; N to 2 Al", "CH3CH(CH2)CH3*": "C to 1 Al"}, "along_the_path": {"before": {"eV_against_the_top_on_the_structures_mesh": -1.47, "parting_Al1–C2_Å": 1.98, "bonded": "Al to 3 Al; N to 1 Al (×2); C to 1 Al"}, "top": {"eV_against_the_top_on_the_structures_mesh": 0.0, "parting_Al1–C2_Å": 2.43, "bonded": "Al to 3 Al; C to 1 Al (×2); N to 1 Al (×2)"}, "after": {"eV_against_the_top_on_the_structures_mesh": -1.01, "parting_Al1–C2_Å": 3.64, "bonded": "Al to 3 Al; C to 1 Al (×2); N to 1 Al (×2)"}}, "at_the_top": {"bonds_to_the_slab_Å": {"Al1–Al(s)": [2.47, 2.91, 3.04], "C2–Al(s)": [2.45], "N19–Al(s)": [2.04], "C20–Al(s)": [2.08], "N25–Al(s)": [2.05]}, "own_bonds_Å": {"Al1–C2": 2.43, "C2–C5": 1.52, "C5–C7": 1.53, "C5–C11": 1.53, "Al1–N19": 1.95, "C15–N19": 1.47, "Al1–C20": 2.53, "N19–C20": 1.54, "C20–C21": 1.52, "Al1–N25": 1.99, "C20–N25": 1.54, "N25–C26": 1.48}, "bader_charge_e": "not given, as its basins were doubtful", "work_function_eV": {"clean": 3.88, "with_it": 3.35}, "largest_move_of_a_slab_atom_Å": 0.35, "wavenumbers_cm-1": "532i 31 52 71 89 105 110 127 146 153 196 212 241 247 248 259 263 298 313 344 348 352 363 370 402 413 424 506 538 549 629 699 732 759 806 895 938 949 966 1000 1030 1057 1065 1071 1082 1099 1102 1131 1151 1161 1168 1274 1291 1297 1345 1350 1367 1390 1396 1420 1421 1426 1433 1439 1442 1442 1449 1457 1459 2864 2889 2892 2898 2908 2911 2921 2959 2963 2973 2979 2983 2987 2992 2993 3001 3009 3072", "structure_Å": "Al1 0.00 0.00 2.09; C2 -0.98 2.17 2.55; H3 -1.80 1.57 2.14; H4 0.01 2.22 2.09; C5 -1.24 3.02 3.78; H6 -1.19 2.38 4.69; C7 -0.16 4.10 3.92; H8 -0.19 4.79 3.05; H9 0.85 3.66 3.96; H10 -0.31 4.70 4.83; C11 -2.64 3.64 3.74; H12 -3.42 2.88 3.60; H13 -2.86 4.19 4.67; H14 -2.72 4.35 2.90; C15 2.85 0.76 2.95; H16 3.91 0.59 2.69; H17 2.71 0.49 4.01; H18 2.64 1.84 2.84; N19 1.94 0.03 2.05; C20 2.03 -1.51 2.04; C21 2.82 -2.05 3.21; H22 2.43 -1.75 4.20; H23 3.87 -1.72 3.15; H24 2.84 -3.15 3.18; N25 0.55 -1.91 2.08; C26 0.15 -2.96 3.05; H27 0.40 -2.70 4.09; H28 -0.94 -3.09 2.98; H29 0.63 -3.93 2.81; Al(s) -0.63 0.29 -0.28; Al(s) -0.09 -2.37 0.19; Al(s) 2.03 0.73 0.14; Al(s) -1.18 2.93 0.23; Al(s) 2.76 -2.06 0.16"}}, "notes": ["Whatever has over nine atoms other than H is in a wider cell than the rest. Each energy is taken against its own cell's clean slab."], "run_times": ["a search for a fragment's poses with the learned potential PET-MAD (173 atoms): 1,342 s on 16 vCPUs (AMD EPYC).", "a search for a step's saddles with the learned potential PET-MAD (173 atoms): 3,294 s on 16 vCPUs (AMD EPYC).", "rev-vdW-DF2 search for a saddle and its ends in our DFT code, with the learned potential PET-MAD choosing the steps, 2 runs (173 atoms): 1,626 to 2,667 s each on 16 vCPUs (AMD EPYC).", "rev-vdW-DF2 relaxation of a slab in our DFT code (144 atoms): 128 s on 16 vCPUs (Intel Xeon).", "a run of our DFT code that needed more memory, 2 runs (144 to 173 atoms): 572 to 666 s each on 16 vCPUs (Intel Xeon).", "rev-vdW-DF2 single point on a slab in our DFT code, with a search for lower electronic states, 2 runs (144 to 173 atoms): 321 to 515 s each on 32 vCPUs (AMD EPYC).", "r²SCAN+rVV10 single point on a slab in our DFT code, with a search for lower electronic states, 2 runs (144 to 173 atoms): 333 to 364 s each on 16 vCPUs (AMD EPYC, Intel Xeon).", "optB88-vdW single point on a slab in our DFT code, with a search for lower electronic states, 2 runs (144 to 173 atoms): 250 to 301 s each on 16 vCPUs (AMD EPYC, Intel Xeon).", "RPBE single point on a slab in our DFT code, with a search for lower electronic states, 2 runs (144 to 173 atoms): 254 to 268 s each on 16 vCPUs (Intel Xeon).", "rev-vdW-DF2 single point on a slab in our DFT code, with a search for lower electronic states (144 atoms): 91 s on 16 vCPUs (Intel Xeon).", "searches for saddles and their ends with a learned potential, and not DFT (173 atoms): 25 s on one shared H100.", "rev-vdW-DF2 force constants of an adsorbate by finite differences in our DFT code, 5 runs (173 atoms): 1,316 to 4,289 s each on 16 vCPUs (AMD EPYC, Intel Xeon)."]}